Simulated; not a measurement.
{"formula": "Ba2AgO2F2", "space_group": "I4/mmm", "property": "optical response and colour of a metal", "method": {"name": "r²SCAN", "program": "dft", "known_error": "In our tests on 21 metals, its reflectance near 633 nm missed the measured one by 4 percentage points in the median, but by 19 to 28 in copper, TiN and AuAl₂, and in an earlier test by 38 in VN."}, "notes": ["The spectrum is that of independent particles, without local fields or spin–orbit coupling. The free electrons' damping isn't calculated, but taken as 0.1 eV. The transitions between bands are smeared by 0.1 eV, and their lifetimes, which would smooth peaks and dips, are left out.", "A reflectance is a flat surface's at normal incidence, and the colour is that of its mirror reflection in daylight. They and ε are means over polarisations. The film is free-standing and has that mean ε, and the sunlight is AM1.5G. The sphere is far smaller than the wavelength, and a value for a range is a mean over photon energy. The dip is the lowest clear local minimum from 390 to 750 nm, and its place is only rough.", "The lowest plasmon is taken as the first energy at which ε₁ rises through zero with an ε₂ under 2, or under 5 if that zero is sharp. The strongest peak of energy loss can lie far higher."], "caution": "The crystal's structure or ground state is in some doubt; see the notes after the results.", "structure": {"cell": {"a": 4.294, "c": 13.651}, "sites": [["Ag", "2a", 0, 0, 0], ["Ba", "4e", 0, 0, 0.3651], ["O", "4c", 0, 0.5, 0], ["F", "4d", 0, 0.5, 0.25]], "relaxed_in": "r²SCAN", "starting_structure": "a calculated one, made by putting other elements into a structure from the Materials Project or the Crystallography Open Database and relaxing it with the learned potential PET-OMat"}, "values": {"unscreened_plasma_energy_of_free_electrons_eV": 3.11, "least_unscreened_plasma_energy_over_polarisations_eV": 0.01, "polarisation_of_plasmon_and_onset": "across c", "lowest_plasmon_eV": 2.08, "interband_onset_eV": 1.76, "width_of_clear_window_above_plasmon_eV": 0.96, "reflectance_percent": {"450 nm": 5, "550 nm": 7, "633 nm": 20, "650 nm": 22}, "permittivity_at_633_nm": {"ε1": 0.9, "ε2": 0.73}, "dip_in_reflectance": {"wavelength_nm": 490, "reflectance_percent": 4}, "interband_ε2": {"0.5 eV": 0.0, "0.75 eV": 0.0, "1 eV": 0.05, "1.25 eV": 0.17, "1.5 eV": 0.15, "2 eV": 0.56, "3 eV": 0.53, "5 eV": 0.71}, "colour_CIELAB": {"L*": 36, "a*": 24, "b*": 17, "C*": 29}, "sunlight_absorbed_by_an_opaque_piece_percent": 65, "daylight_through_a_10_nm_film_percent": 95, "width_of_hyperbolic_range_eV": 1.37, "absorption_of_a_small_sphere_in_water_um2_per_um3": {"400 to 700 nm": 6.6, "700 to 1350 nm": 30}, "mean_interband_ε2_from_800_to_2500_nm": 0.08}, "ground_state": {"method": "r²SCAN", "program": "dft", "energy_above_hull_meV_per_atom": 10, "magnetic_order": "none"}, "notes_on_the_results": {"notes": ["The free electrons' plasma energy is 3.11 eV (3.8 across c and 0.0 along c). The plasmon is given for light polarised across c, where the crystal conducts best. With the transitions between bands, the lowest plasmon lies at 2.08 eV, where that polarisation's ε₁ rises through zero and ε₂, with the free electrons' part, is 0.87. By axis, the lowest plasmons are: 2.08 eV across c and none under 8 eV along c.", "Up to 8 eV, the mean ε₂ of the transitions between bands has local peaks of 0.70 at 1.9 eV, 0.79 at 3.2 eV and 2.3 at 4.0 eV. For light polarised across c, the ε₂ of the transitions between bands first reaches 1 at 1.76 eV. It stays under 1 from the plasmon up to 3.04 eV, which is a clear window of 0.96 eV.", "At 633 nm, by axis, ε is −0.35 + 1.1i across c and 3.4 + 0.01i along c. Depending on the polarisation, it reflects 26% across c and 9% along c, a contrast of 17 points.", "Between 0.5 and 5 eV, a small sphere of it in water absorbs with its most prominent peak at 1.40 eV, where its cross-section for each volume is 130 μm² per μm³ and ε is −3.5 + 0.77i for the polarisation that absorbs most. The sphere's plasmon needs ε₁ near −3.5 and a small ε₂.", "From 0.3 eV, the lowest energy that is looked at, to 1.67 eV the crystal is hyperbolic: ε₁ is negative for one polarisation and positive for another, and in both larger in size than ε₂. The loss matters least at 0.93 eV, where ε is −13 + 1.8i across c and 3.3 + 0.00i along c. Its upper end is set by the negative ε₁, and just beyond it ε is −0.83 + 0.92i across c.", "The remaining notes are on the crystal's structure and ground state.", "By the formula's charges, there are holes on its Ag or its anions, which r²SCAN may spread too far. So the real crystal may have moments or a gap, as most other salts with such holes do in our calculations."]}, "run_times": {"this_property": ["r²SCAN single point with independent-particle optics (7 atoms, 512 k-points, 81 bands, k·p interpolation between the k-points): 40 s on 4 vCPUs (AMD EPYC)."]}}